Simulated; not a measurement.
{"formula": "Sn4AsSe7", "space_group": "Cm", "property": "one free layer's structure and bands, and the energy to peel it off the crystal", "method": {"name": "r²SCAN+rVV10", "program": "dft", "known_error": "In our tests its exfoliation energies lay within the wide scatter of measurements for three crystals and 35% under the one measurement for a fourth, and of gapless layers only graphene has been compared, whose work function it put 0.3 eV too low."}, "notes": ["The layer is polar, so its work functions are for its lower face and then its upper one, by the heights in its structure.", "The layer's values leave out spin–orbit coupling.", "The layer was relaxed with about 14 Å of vacuum between its images, keeping its symmetry, and wasn't tested for distortions or unstable vibrations. Its cell is converged to about 0.3% by its stress, with any steps made between relaxations in fixed cells.", "The space group and the ground state are the bulk crystal's, as are the sizes of the errors in the later notes, though their warnings about the method hold for the layer too."], "caution": "Some of these results are doubtful; see the notes after them.", "structure": {"free_layer": {"layer_group_in_its_standard_setting": "p1", "cell": {"a": 3.939, "b": 6.78, "gamma": 106.33}, "columns": ["element", "x", "y", "height_Å"], "atoms": [["Sn", 0.7025, 0.4048, -4.823], ["Sn", 0.0063, 0.0059, -2.709], ["Sn", 0.3145, 0.614, -0.144], ["Sn", 0.9868, 0.9851, 2.798], ["As", 0.669, 0.4045, 4.38], ["Se", 0.0616, 0.1132, -5.253], ["Se", 0.3647, 0.719, -2.935], ["Se", 0.6466, 0.2892, -2.181], ["Se", 0.9605, 0.9149, 0.015], ["Se", 0.6397, 0.281, 2.133], ["Se", 0.3577, 0.7057, 3.193], ["Se", 0.0988, 0.18, 5.253]], "relaxed_in": "r²SCAN+rVV10"}, "bulk_crystal": {"cell": {"a": 13.016, "b": 3.99, "c": 12.461, "beta": 104.36}, "sites": [["Sn", "2a", 0, 0, 0], ["Sn", "2a", 0.1032, 0, 0.4467], ["Sn", "2a", 0.3442, 0, 0.2023], ["Sn", "2a", 0.6662, 0, 0.827], ["As", "2a", 0.846, 0, 0.5632], ["Se", "2a", 0.0123, 0, 0.7909], ["Se", "2a", 0.2574, 0, 0.6443], ["Se", "2a", 0.3504, 0, 0.9737], ["Se", "2a", 0.4747, 0, 0.4902], ["Se", "2a", 0.6496, 0, 0.0472], ["Se", "2a", 0.726, 0, 0.3792], ["Se", "2a", 0.9966, 0, 0.2193]], "relaxed_in": "r²SCAN+rVV10", "starting_structure": "a calculated one from the Alexandria database"}}, "values": {"exfoliation_energy_meV_per_Å2": 26.2, "exfoliation_energy_meV_per_atom": 57, "layer_band_gap_eV": 0.0, "layer_states_at_fermi_level_per_eV_per_atom": 0.23, "layer_work_function_eV": [4.65, 4.73], "layer_step_in_vacuum_level_eV": 0.07, "layer_magnetic_order": "none", "layer_thickness_between_outermost_nuclei_Å": 10.51, "layer_strain_when_freed_percent": {"least": -1.4, "greatest": 0.1}, "layer_spacing_in_the_crystal_Å": 12.07, "shortest_contact_between_layers_Å": 3.11}, "ground_state": {"method": "r²SCAN+rVV10", "program": "dft", "energy_above_hull_meV_per_atom": 62, "magnetic_order": "none"}, "notes_on_the_results": {"notes": ["The shortest contact between the crystal's layers is As–Se, which may be partly a chemical bond, unlike those in the van der Waals crystals of our tests."]}, "run_times": {"this_property": ["r²SCAN+rVV10 single point, 8 runs (12 atoms): from 23 s (112 k-points, cell with vacuum) to 2.5 min (672 k-points) on 16 vCPUs (Intel Xeon), summing to 10 min.", "r²SCAN+rVV10 relaxation in a fixed cell, 10 runs (12 atoms, 112 k-points, cell with vacuum): from 64 s (6 steps) to 2.1 min (14 steps) on 16 vCPUs, summing to 16 min.", "r²SCAN+rVV10 single point with band energies (12 atoms, 112 k-points, bands at 229 k-points, cell with vacuum): 83 s on 16 vCPUs (Intel Xeon).", "Together these used 7.4 vCPU-hours."]}}